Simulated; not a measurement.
{"formula": "Gd3Co11B4", "space_group": "P6/mmm", "property": "electric field gradients and quadrupole couplings", "method": {"name": "r²SCAN", "program": "dft", "known_error": "In our tests on 74 crystals, none a known magnet or with a U, 83 quadrupole couplings lay typically 10% from the measured ones, but small ones can be far off, and in four salts with nearly degenerate d orbitals Fe's Mössbauer splittings were mostly 1.6 to 3 times too large."}, "notes": ["The gradients are for atoms at rest. Vzz is the tensor's principal value of largest size. A coupling is the size of eQVzz/h, for the isotope's tabulated quadrupole moment Q (Stone, IAEA, INDC(NDS)-0833, 2021). A site's number counts its element's sites in the structure's order.", "Spin–orbit coupling is left out, which can move the gradients at and beside Gd. In our tests it moved some heavy elements' by next to nothing, and Bi's in Bi₂Se₃ by over half.", "The gradient at Gd1 and Gd2 is less sure than the known error says: in our tests on three metals, Gd's was 0.4 to 1.6 times the measured one.", "The gradients are those of the magnetic state, whose order, uneven filling of the orbitals or slight distortion can give a site a gradient or an asymmetry that the structure's symmetry forbids. Where it makes a site's atoms differ, the largest is given. An NQR line leaves out the hyperfine field of that order, which would split it.", "The remaining notes are on the crystal's structure and ground state.", "r²SCAN puts the magnetic metals Cr, Fe and Co too low in energy beside many of their compounds, so one that has been made can seem unstable, most of all where that element is among its competing phases.", "r²SCAN can give a metal moments that are too large, or that the real one lacks, and can choose the wrong order."], "caution": "The crystal's structure or ground state is in some doubt; see the notes after the results.", "values": {"sites": {"Gd1": {"Vzz_1e21_V_per_m2": 11.3, "asymmetry": 0.0, "isotope": "155Gd", "quadrupole_coupling_size_MHz": 348, "highest_NQR_line_MHz": 174}, "Gd2": {"Vzz_1e21_V_per_m2": 25.2, "asymmetry": 0.0, "isotope": "155Gd", "quadrupole_coupling_size_MHz": 773, "highest_NQR_line_MHz": 387}, "Co1": {"Vzz_1e21_V_per_m2": -4.66, "asymmetry": 0.0, "isotope": "59Co", "quadrupole_coupling_size_MHz": 47.4, "highest_NQR_line_MHz": 10.1}, "Co2": {"Vzz_1e21_V_per_m2": -2.15, "asymmetry": 0.62, "isotope": "59Co", "quadrupole_coupling_size_MHz": 21.8, "highest_NQR_line_MHz": 4.49}, "Co3": {"Vzz_1e21_V_per_m2": 1.66, "asymmetry": 0.71, "isotope": "59Co", "quadrupole_coupling_size_MHz": 16.9, "highest_NQR_line_MHz": 3.42}, "B": {"Vzz_1e21_V_per_m2": -0.21, "asymmetry": 0.0, "Vzz_axis": "along c", "isotope": "11B", "quadrupole_coupling_size_MHz": 0.203, "highest_NQR_line_MHz": 0.102}}}, "structure": {"cell": {"a": 5.059, "c": 9.677}, "sites": [["Gd", "1a", 0, 0, 0], ["Gd", "2e", 0, 0, 0.3442], ["Co", "2c", "1/3", "2/3", 0], ["Co", "3g", 0.5, 0, 0.5], ["Co", "6i", 0.5, 0, 0.2], ["B", "4h", "1/3", "2/3", 0.3524]], "relaxed_in": "r²SCAN", "starting_structure": "a calculated one from the Materials Project"}, "ground_state": {"method": "r²SCAN", "program": "dft", "energy_above_hull_meV_per_atom": 35, "magnetic_order": "ferrimagnetic", "kind_of_order_is_decided_in_this_method": false}, "notes_on_the_results": {"notes": ["By Löwdin's projections, B's p orbital along the axis of Vzz holds 0.95 electrons, and the two across it 0.92 each on average. These counts move charge from anions to cations, so they compare only between sites with like neighbours, and to about 0.03 electron. In our tests an imbalance of under 0.2 electron followed the gradient poorly.", "At Gd1, Gd2, Co1, Co2 and Co3, a coarser mesh of k-points may change the gradient by up to a quarter, or by 0.04 × 10²¹ V/m² where it is small.", "The remaining notes are on the crystal's structure and ground state.", "The magnetic order is undecided, since the lowest states are too close to rank with confidence."]}, "run_times": {"this_property": ["r²SCAN single point with electric field gradients, 2 runs (18 atoms, spin-polarised): 43 s (500 k-points) and 66 s (1,183 k-points) on 16 vCPUs (AMD EPYC).", "r²SCAN single point (18 atoms, 600 k-points, spin-polarised): 64 s on 16 vCPUs (AMD EPYC).", "Together these used 46 vCPU-minutes."]}}